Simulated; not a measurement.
{"material": "amorphous SiO₂/largely crystalline HfO₂ with an oxide layer of 75% Ta and 25% Sn", "family": "dipole layers between amorphous silica and largely crystalline hafnia", "design": {"dopant": "Ta", "codopant": "Sn", "share": 25}, "added_cations_1e14_per_cm2": {"Sn": 1.81, "Ta": 5.44}, "method": "Learned potentials made this structure. NEP89 quenched the two films, and PET-MAD relaxed them, and then, with every mass set to 25 u, melted the middle of the stack at 5000 K, held it at 3200 K for 4.5 ps, cooled it to 1400 K in 9 ps and then to 100 K, and relaxed it. r²SCAN at 500 eV (PAW, Γ point, dipole correction) then relaxed it for up to 12 steps, towards 0.12 eV/Å. Atoms tagged 0 stayed where the potentials put them, and those tagged 2 moved as one body. The undoped stacks' and crystalline oxides' values were calculated beforehand in the DFT code, with the same PAW files. A threshold shift is the vacuum step of a blank, which is the same stack with a layer of HfO₂, less this stack's.", "check_against_measurements": "This method missed its check: for six elements, differences between mean shifts were 0.32 V off, where 0.25 was allowed and predicting no change gives 0.44. That supports a large change's direction, and not its size. The other quantities are unchecked. No measured shift was compared for Sn.", "limits": "There is no silicon channel, gate metal or fixed charge, and the layer was put at the interface by hand. The potentials have no explicit long-range electrostatics. PET-MAD's energies favour large dipoles more than r²SCAN's do, so it probably exaggerates differences between layers. The slab's free faces can set its gap. The melt's height is fixed by an assumed volume for each oxide, which the added thickness mostly repeats.", "note": "This is one small glass. Its step scatters from glass to glass by 0.6 to 1.2 V, depending on the layer, so only the mean of many is a prediction. A state's shares are as the DFT code divides it among the atoms, and another division would give other shares.", "zero_of_the_shifts": "The blank only adds HfO₂ to HfO₂, which should shift nothing, yet its vacuum step lies 0.26 ± 0.05 V from that of the stack with no layer, for an unknown cause. So the zero of these shifts is unsure by about that much, and those from the blank were mostly more negative than the measured ones. This layer's mean shift is negative from the blank and positive from the stack with no layer, so the calculation doesn't show which way it moves a threshold.", "threshold_shift_of_all_cells_V": {"mean": -0.155, "standard_error": 0.073, "cells": 118, "mean_from_the_stack_with_no_layer": 0.145}, "r2SCAN": {"vacuum_step_hafnia_less_silica_eV": -0.03, "slab_gap_eV": 1.773, "highest_filled_state_shares": {"Si": 0.0, "O": 0.95, "Hf": 0.03, "Ta": 0.01, "Sn": 0.0}, "lowest_empty_state_shares": {"Si": 0.06, "O": 0.53, "Hf": 0.0, "Ta": 0.0, "Sn": 0.4}, "threshold_shift_V": -1.586, "largest_force_left_eV_per_angstrom": 0.118, "dopants": {"Sn": {"effective_coordination_number": 3.89, "oxygen_bond_angstrom": 1.954, "share_of_its_oxygens_on_Si": 0.86, "share_of_its_oxygens_on_Hf": 0.0}, "Ta": {"effective_coordination_number": 4.92, "oxygen_bond_angstrom": 1.934, "share_of_its_oxygens_on_Si": 0.33, "share_of_its_oxygens_on_Hf": 0.63}}, "Si_O_Si_bridges": 38, "oxygens_on_one_Si": 20, "O_O_bonds": 0}, "structure_from_the_learned_potentials": {"cell_angstrom": [10.5, 10.5, 30.0], "elements": "Si O Si O O O O O O Si O O O O Si Si O Si O Si O O O O Si O Si Si O O Si O O Si Si Si O O O Si O Si O O O Si Si Si Si O O O O O O O O O O O Si Si O O Si O O Si O O O O Hf O O O O O O O O O O O Hf Hf Hf O Hf O O O O O Hf Hf O O Hf O Hf O O O Hf O O O O Hf Hf O O Hf O O O O Hf Hf O O Hf Hf O O Hf O O Hf O O O Hf Hf O O O Hf O Hf O Hf O O O O O Ta O O O O O O O Ta O Sn Ta Ta O O Sn Ta O O O Ta O O", "tags": "111010101100101011100001100001100000100110101101111001101110001000011100111121222112111212221112212122221211222122212111211211122111122112212222111111111111111111111111111", "positions_angstrom": [[4.064, 0.529, 13.967], [0.157, 0.765, 10.378], [3.164, 7.389, 17.93], [9.895, 1.526, 6.321], [5.828, 3.524, 12.403], [2.95, 8.216, 5.599], [2.732, 7.444, 16.396], [3.954, 6.67, 9.024], [7.154, 1.334, 11.915], [7.797, 10.352, 11.731], [7.539, 0.433, 5.552], [5.524, 9.154, 5.524], [2.133, 6.968, 11.719], [8.316, 4.594, 7.964], [2.582, 5.972, 15.667], [4.426, 3.384, 8.847], [3.208, 4.192, 12.215], [7.216, 4.637, 9.183], [1.565, 2.935, 10.57], [0.412, 2.685, 6.864], [1.203, 8.597, 7.51], [1.874, 0.763, 8.488], [1.94, 2.366, 6.448], [7.195, 6.116, 9.917], [9.616, 4.445, 13.392], [10.326, 4.081, 6.299], [7.068, 9.426, 5.994], [8.041, 10.284, 8.594], [0.317, 2.795, 8.493], [5.262, 8.67, 10.194], [0.278, 0.163, 11.88], [9.375, 7.399, 7.544], [2.1, 6.208, 7.093], [9.219, 7.242, 5.927], [4.06, 9.236, 6.254], [2.875, 1.327, 7.298], [1.126, 1.186, 12.742], [3.12, 4.274, 8.518], [8.546, 5.795, 5.602], [7.253, 2.968, 11.849], [7.148, 8.971, 12.3], [1.636, 7.568, 6.32], [1.008, 5.652, 15.58], [5.764, 4.244, 8.494], [7.529, 3.509, 10.329], [4.354, 3.008, 11.981], [8.265, 1.59, 6.43], [4.057, 8.287, 9.237], [1.456, 8.191, 10.802], [4.416, 2.835, 10.366], [7.759, 10.057, 10.128], [0.289, 7.352, 5.394], [3.415, 0.221, 6.255], [8.419, 3.542, 12.796], [2.672, 8.775, 9.915], [9.588, 9.929, 8.258], [8.479, 4.796, 16.912], [3.972, 1.637, 12.739], [9.273, 10.417, 12.362], [7.849, 1.303, 8.008], [10.303, 8.498, 8.308], [2.657, 5.803, 8.568], [1.479, 5.695, 9.677], [7.112, 9.356, 7.626], [8.732, 4.411, 6.421], [4.313, 8.902, 7.805], [8.168, 8.371, 5.393], [1.028, 1.774, 9.495], [9.181, 5.62, 14.357], [0.143, 8.023, 9.844], [4.19, 2.051, 7.944], [7.878, 3.098, 5.928], [4.25, 4.002, 18.102], [0.008, 4.965, 12.067], [0.712, 8.268, 20.694], [5.882, 0.864, 18.896], [0.702, 4.252, 24.606], [0.717, 3.117, 20.722], [4.203, 4.253, 24.606], [0.703, 9.502, 24.607], [9.455, 1.843, 22.597], [2.426, 8.579, 18.812], [4.225, 10.136, 17.235], [7.703, 9.501, 24.606], [6.048, 1.133, 16.763], [2.544, 2.119, 20.469], [5.752, 6.949, 20.305], [4.204, 9.501, 24.606], [0.706, 4.528, 19.143], [5.954, 9.818, 22.787], [5.952, 1.845, 22.597], [9.454, 9.818, 22.786], [9.333, 8.515, 19.113], [2.7, 0.808, 14.898], [9.452, 2.019, 20.384], [2.452, 8.351, 24.177], [4.2, 7.061, 24.544], [1.197, 2.296, 16.412], [9.454, 3.102, 24.179], [4.181, 8.395, 20.745], [4.204, 5.686, 23.076], [7.705, 4.252, 24.607], [7.706, 7.06, 24.547], [4.205, 1.811, 24.554], [9.516, 6.875, 20.417], [2.453, 4.57, 22.788], [5.676, 5.172, 19.16], [6.261, 3.397, 17.594], [9.454, 4.566, 22.784], [5.954, 3.101, 24.18], [9.454, 8.35, 24.178], [4.49, 2.999, 20.166], [0.703, 7.06, 24.551], [4.205, 0.439, 23.081], [2.448, 7.097, 22.593], [7.483, 3.096, 19.972], [0.704, 1.811, 24.552], [0.66, 0.628, 20.915], [4.577, 9.69, 19.215], [9.81, 1.412, 17.154], [2.455, 1.849, 22.599], [3.92, 9.506, 13.347], [0.617, 9.799, 19.351], [2.453, 3.103, 24.181], [4.71, 7.63, 18.312], [4.143, 2.231, 17.116], [2.671, 0.854, 17.089], [5.955, 4.569, 22.789], [5.954, 7.094, 22.595], [2.51, 7.228, 20.576], [7.682, 0.849, 21.032], [0.798, 5.791, 20.852], [6.947, 9.729, 16.99], [7.705, 0.436, 23.079], [0.703, 5.688, 23.077], [8.873, 7.719, 16.471], [7.621, 6.374, 21.022], [7.703, 1.81, 24.549], [0.705, 0.438, 23.08], [9.996, 2.95, 18.475], [7.706, 5.685, 23.077], [9.457, 7.094, 22.595], [5.953, 8.351, 24.177], [2.454, 9.822, 22.79], [10.011, 0.841, 15.052], [9.165, 4.984, 19.642], [3.522, 4.948, 16.485], [2.666, 6.058, 18.79], [9.709, 6.069, 16.279], [5.356, 0.809, 14.865], [1.069, 9.254, 11.94], [7.95, 1.636, 16.626], [2.389, 3.396, 18.838], [5.226, 6.666, 12.331], [0.224, 3.476, 14.056], [4.403, 0.599, 20.964], [0.916, 1.806, 14.564], [3.158, 6.198, 14.183], [3.663, 7.61, 13.004], [1.639, 4.673, 11.266], [7.442, 4.588, 18.56], [2.572, 0.607, 19.155], [0.799, 10.388, 17.371], [6.495, 7.505, 11.139], [7.754, 8.441, 18.012], [6.507, 8.822, 19.546], [4.109, 5.908, 21.04], [0.099, 6.124, 17.967], [6.031, 1.825, 20.502], [7.389, 6.635, 18.429], [9.452, 0.557, 18.998]]}, "structure_after_r2SCAN": {"cell_angstrom": [10.5, 10.5, 30.0], "elements": "Si O Si O O O O O O Si O O O O Si Si O Si O Si O O O O Si O Si Si O O Si O O Si Si Si O O O Si O Si O O O Si Si Si Si O O O O O O O O O O O Si Si O O Si O O Si O O O O Hf O O O O O O O O O O O Hf Hf Hf O Hf O O O O O Hf Hf O O Hf O Hf O O O Hf O O O O Hf Hf O O Hf O O O O Hf Hf O O Hf Hf O O Hf O O Hf O O O Hf Hf O O O Hf O Hf O Hf O O O O O Ta O O O O O O O Ta O Sn Ta Ta O O Sn Ta O O O Ta O O", "tags": "111010101100101011100001100001100000100110101101111001101110001000011100111121222112111212221112212122221211222122212111211211122111122112212222111111111111111111111111111", "positions_angstrom": [[3.929, 0.522, 14.079], [0.152, 0.808, 10.401], [2.95, 7.257, 18.112], [9.895, 1.526, 6.321], [5.818, 3.466, 12.406], [2.95, 8.216, 5.599], [2.532, 7.34, 16.575], [3.954, 6.67, 9.024], [7.089, 1.264, 11.887], [7.767, 10.297, 11.723], [7.539, 0.433, 5.552], [5.524, 9.154, 5.524], [2.071, 6.988, 11.797], [8.316, 4.594, 7.964], [2.384, 5.925, 15.752], [4.426, 3.384, 8.847], [3.213, 4.187, 12.246], [7.215, 4.607, 9.194], [1.593, 2.956, 10.559], [0.412, 2.685, 6.864], [1.203, 8.597, 7.51], [1.874, 0.763, 8.488], [1.94, 2.366, 6.448], [7.196, 6.066, 9.966], [9.538, 4.337, 13.47], [10.326, 4.081, 6.299], [7.068, 9.426, 5.994], [8.041, 10.284, 8.594], [0.317, 2.795, 8.493], [5.35, 8.649, 10.112], [0.244, 0.212, 11.914], [9.375, 7.399, 7.544], [2.1, 6.208, 7.093], [9.219, 7.242, 5.927], [4.06, 9.236, 6.254], [2.875, 1.327, 7.298], [0.988, 1.254, 12.838], [3.12, 4.274, 8.518], [8.546, 5.795, 5.602], [7.224, 2.893, 11.824], [7.127, 8.911, 12.285], [1.636, 7.568, 6.32], [0.832, 5.779, 15.334], [5.764, 4.244, 8.494], [7.496, 3.444, 10.303], [4.329, 2.97, 12.013], [8.265, 1.59, 6.43], [4.079, 8.28, 9.242], [1.463, 8.22, 10.836], [4.397, 2.832, 10.378], [7.772, 10.034, 10.118], [0.289, 7.352, 5.394], [3.415, 0.221, 6.255], [8.435, 3.426, 12.72], [2.716, 8.761, 9.965], [9.588, 9.929, 8.258], [8.245, 4.709, 16.972], [3.909, 1.638, 12.828], [9.239, 10.382, 12.343], [7.849, 1.303, 8.008], [10.303, 8.498, 8.308], [2.657, 5.803, 8.568], [1.505, 5.701, 9.711], [7.112, 9.356, 7.626], [8.732, 4.411, 6.421], [4.313, 8.902, 7.805], [8.168, 8.371, 5.393], [1.037, 1.79, 9.509], [8.934, 5.513, 14.341], [0.169, 8.045, 9.844], [4.19, 2.051, 7.944], [7.878, 3.098, 5.928], [3.97, 3.904, 18.265], [0.059, 4.845, 12.223], [0.482, 8.14, 20.904], [5.69, 0.761, 19.087], [0.461, 4.102, 24.792], [0.454, 2.944, 20.892], [3.963, 4.103, 24.792], [0.462, 9.352, 24.792], [9.214, 1.693, 22.783], [2.157, 8.407, 18.988], [4.032, 10.01, 17.439], [7.463, 9.35, 24.792], [5.843, 1.05, 16.961], [2.304, 1.976, 20.647], [5.505, 6.788, 20.476], [3.964, 9.351, 24.792], [0.438, 4.349, 19.284], [5.714, 9.668, 22.972], [5.711, 1.695, 22.783], [9.214, 9.668, 22.972], [9.13, 8.263, 19.258], [2.544, 0.721, 14.994], [9.222, 1.798, 20.554], [2.212, 8.201, 24.363], [3.96, 6.911, 24.73], [0.981, 2.139, 16.587], [9.214, 2.951, 24.365], [3.95, 8.266, 20.918], [3.963, 5.536, 23.262], [7.465, 4.102, 24.793], [7.465, 6.91, 24.733], [3.964, 1.661, 24.739], [9.29, 6.759, 20.668], [2.213, 4.42, 22.974], [5.439, 5.023, 19.31], [6.021, 3.27, 17.704], [9.214, 4.415, 22.97], [5.713, 2.951, 24.366], [9.214, 8.2, 24.363], [4.251, 2.874, 20.329], [0.463, 6.909, 24.736], [3.964, 0.289, 23.267], [2.207, 6.947, 22.778], [7.253, 2.998, 20.106], [0.464, 1.66, 24.738], [0.396, 0.453, 21.083], [4.426, 9.567, 19.416], [9.59, 1.233, 17.31], [2.215, 1.698, 22.784], [3.852, 9.509, 13.399], [0.402, 9.627, 19.513], [2.213, 2.953, 24.367], [4.49, 7.533, 18.5], [3.893, 2.103, 17.321], [2.465, 0.688, 17.267], [5.714, 4.419, 22.974], [5.714, 6.944, 22.78], [2.284, 7.079, 20.76], [7.452, 0.734, 21.208], [0.557, 5.645, 20.989], [6.738, 9.601, 17.17], [7.464, 0.286, 23.265], [0.463, 5.538, 23.262], [8.735, 7.556, 16.642], [7.376, 6.224, 21.163], [7.463, 1.66, 24.734], [0.465, 0.288, 23.266], [9.718, 2.764, 18.659], [7.465, 5.535, 23.263], [9.216, 6.944, 22.78], [5.713, 8.201, 24.362], [2.214, 9.672, 22.975], [9.854, 0.671, 15.168], [8.944, 4.999, 19.647], [3.18, 4.801, 16.606], [2.517, 5.912, 18.969], [9.523, 5.924, 16.263], [5.182, 0.778, 15.032], [1.083, 9.327, 11.93], [7.75, 1.5, 16.759], [2.149, 3.256, 19.023], [5.072, 6.688, 12.294], [-0.01, 3.369, 14.318], [4.179, 0.476, 21.131], [0.735, 1.692, 14.735], [3.236, 6.191, 14.374], [3.573, 7.599, 13.145], [1.647, 4.677, 11.322], [7.208, 4.486, 18.628], [2.308, 0.472, 19.322], [0.595, 10.216, 17.514], [6.438, 7.444, 11.168], [7.529, 8.279, 18.162], [6.328, 8.665, 19.733], [3.873, 5.766, 21.219], [0.107, 5.678, 17.782], [5.811, 1.75, 20.694], [7.027, 6.497, 18.404], [9.21, 0.341, 19.13]]}, "run_times": ["melt and quench of 2 cells with the learned potential PET-MAD, 64 runs (171 atoms): 2,475 to 5,397 s each on 4 vCPUs (AMD EPYC, Intel Xeon).", "r²SCAN relaxation, 128 runs (171 atoms): 139 to 2,448 s each on 16 vCPUs (AMD EPYC, Intel Xeon).", "HSE06 single point, 4 runs (171 atoms): 484 to 1,053 s each on 16 vCPUs (AMD EPYC, Intel Xeon)."]}